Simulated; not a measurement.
{"formula": "Ta3RuRh2", "space_group": "P4/mmm", "property": "orbital make-up of the electronic states", "method": {"name": "r²SCAN, with Löwdin's projections of the states", "program": "our DFT code", "known_error": "In our tests on 61 crystals, our DFT code and VASP agreed within 0.05 eV on a centre and 1 point on a share nine times in ten, but another choice of orbitals often changes a share by 10 to 60% of itself, and typically moves a centre by 0.1 eV, or by 0.3 for an early metal's d and 0.7 for a metal's p."}, "notes": ["Our DFT code projects the states on free atoms' orbitals, made orthogonal by Löwdin's method, and our own script averages over energy, so counts and shares are approximate.", "A shell's centre is the mean energy of the middle 80% of its filled states, over all its element's atoms, and its marks are the means around their 10% and 90% points. Its count includes its share of the bonds, so a formally empty shell has one too.", "Energies are from the Fermi level, and states are counted down to −12 eV, or −17 for Ta 5d. A shell may have gaps between its marks, so its centre is a mean and needn't be a level. Weight in a distant band can pull a mark far out, and the centre too.", "Densities of states are of both spins, and are converged to about 5%, except beside narrow peaks and in dips. Those at the Fermi level are averaged over about 0.1 eV, so beside a steep edge they take in its tail.", "The rest of the states lies in shells that aren't named, such as most elements' outer s, or in no orbital, as between the atoms. Most metals' empty p shells aren't projected on, so their neighbours' counts and shares take in part of that weight.", "These states are calculated without spin–orbit coupling, which would split Ta 5d."], "values": {"filled_shells": {"Ta 5d": {"electrons_per_atom": 3.8, "centre_eV": -2.86, "lower_mark_eV": -5.2, "upper_mark_eV": -0.4}, "Ru 4d": {"electrons_per_atom": 7.3, "centre_eV": -3.03, "lower_mark_eV": -5.1, "upper_mark_eV": -1.0}, "Rh 4d": {"electrons_per_atom": 8.2, "centre_eV": -3.27, "lower_mark_eV": -5.1, "upper_mark_eV": -1.4}}, "states_at_the_fermi_level_per_eV_per_atom": 0.91, "mean_states_per_eV_per_atom_in_ranges_from_the_fermi_level": {"−1.5 to 0 eV": 0.79, "−0.3 to 0 eV": 0.92, "0 to 0.3 eV": 0.83, "0 to 1.5 eV": 0.73}, "shares_at_the_fermi_level_percent": {"Ta 5d": 57, "Rh 4d": 17, "Ru 4d": 15, "the rest": 11}, "states_at_the_fermi_level_per_eV_per_atom_of_its_element": {"Ta 5d": 1.04, "Ru 4d": 0.84, "Rh 4d": 0.46}}, "structure": {"cell": {"a": 2.921, "c": 11.047}, "sites": [["Ta", "1a", 0, 0, 0], ["Ta", "2g", 0, 0, 0.3394], ["Ru", "1d", 0.5, 0.5, 0.5], ["Rh", "2h", 0.5, 0.5, 0.1704]], "relaxed_in": "r²SCAN", "starting_structure": "a calculated one from the Alexandria database"}, "ground_state": {"method": "r²SCAN", "program": "our DFT code", "energy_above_hull_meV_per_atom": 75, "magnetic_order": "none"}, "notes_on_the_results": {"notes": ["Within 1.5 eV of the Fermi level the density of states, per eV and atom and averaged over about 0.1 eV, is highest (0.94) at −0.10 eV. Within 1.5 eV of the Fermi level it is lowest (0.58) at +1.40 eV."]}, "run_times": {"this_property": ["Our DFT code, r²SCAN single point with density of states (6 atoms, 576 k-points, 2,904-point k-mesh for the density of states): 31 s on 4 vCPUs (Intel Xeon)."]}}